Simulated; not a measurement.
{"formula": "Li2La2O2TeSe", "space_group": "P4mm", "property": "band gap", "method": {"name": "HSE06, without phonons or spin–orbit coupling, but for the values that name the coupling", "program": "dft", "known_error": "In our tests on 150 semiconductors to which it gave 1 to 4 eV, HSE06 missed the measured gap by 0.3 eV on average, and was up to about 1 eV too narrow in ionic ones."}, "notes": ["HSE06's band edges were sought on its k-mesh, at points where the ground state's bands lie at or near their edges, and where its own levels pointed to a narrower gap. So a place that symmetry doesn't fix is usually taken from those bands, and is only rough.", "The change that spin–orbit coupling makes to the gap is from HSE06 made self-consistent with it.", "In our tests on 16 gaps under 4 eV, HSE06 with the coupling was 0.2 eV narrower than measured on average, and it can be 1 eV narrower in an ionic crystal.", "Coordinates of k are in the reciprocal axes of the conventional cell."], "values": {"band_gap_eV": 3.04, "gap_type": "indirect, but nearly direct", "valence_top_at": "near k = (0.25, 0, 0)", "conduction_bottom_at": "Γ", "least_direct_gap_eV": 3.06, "least_direct_gap_at": "Γ", "band_gap_with_spin_orbit_eV": 2.79, "gap_type_with_spin_orbit": "direct, or nearly so", "least_direct_gap_with_spin_orbit_eV": 2.79}, "structure": {"cell": {"a": 4.161, "c": 9.403}, "sites": [["Li", "2c", 0.5, 0, 0], ["La", "1a", 0, 0, 0.3524], ["La", "1b", 0.5, 0.5, 0.6045], ["O", "2c", 0.5, 0, 0.4778], ["Te", "1a", 0, 0, 0.8108], ["Se", "1b", 0.5, 0.5, 0.1614]], "relaxed_in": "r²SCAN", "starting_structure": "a calculated one from the Open Quantum Materials Database"}, "ground_state": {"method": "r²SCAN", "program": "dft", "energy_above_hull_meV_per_atom": 6, "band_gap_eV": 2.77, "band_gap_with_spin_orbit_eV": 2.54, "magnetic_order": "none"}, "run_times": {"this_property": ["HSE06 single point with band energies, 2 runs (8 atoms): 8 s (64 k-points, bands at 2 k-points) and 10 s (32 k-points, bands at 1 k-point) on 16 vCPUs (AMD EPYC).", "HSE06+SOC single point with band energies (8 atoms, 32 k-points, bands at 1 k-point): 37 s on 16 vCPUs (AMD EPYC).", "Together these used 15 vCPU-minutes."]}}